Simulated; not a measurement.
{"formula": "CaLa3Al8", "space_group": "R3m", "property": "Bader charges", "method": {"name": "r²SCAN, with Bader's analysis of the density", "program": "our DFT code", "known_error": "In our tests on over 100 crystals, our DFT code's and VASP's mean charges of an element differed by 0.01 e in the median, and by about 0.3 e at most, in perchlorates, where our DFT code's match a calculation with all the electrons."}, "notes": ["Sites are numbered by element in the order of the structure's list, and are given only where an element's atoms differ by 0.05 e or more.", "A Bader charge is not an oxidation state: in a salt it's usually smaller, and in an alloy it also counts how the atoms share the space.", "Our own script averages the atoms' charges, and gives any maximum of the density on a bond between two like atoms of a non-metal or metalloid to those atoms.", "Electrons between the atoms, as in an electride, count as an atom's unless the density has a maximum there."], "values": {"mean_charges_e": {"Ca": 1.26, "La": 1.08, "Al": -0.56}, "charges_of_unlike_sites_e": {"Al1": -0.62, "Al2": -0.53, "Al3": -0.58, "Al4": -0.55}, "mean_basin_volumes_Å3": {"Ca": 14.5, "La": 23.8, "Al": 22.4}}, "structure": {"cell": {"a": 5.721, "c": 28.073}, "sites": [["Ca", "3a", 0, 0, 0], ["La", "3a", 0, 0, 0.1241], ["La", "3a", 0, 0, 0.4994], ["La", "3a", 0, 0, 0.6253], ["Al", "3a", 0, 0, 0.3125], ["Al", "3a", 0, 0, 0.812], ["Al", "9b", 0.1666, 0.8334, 0.3953], ["Al", "9b", 0.1669, 0.8331, 0.896]], "relaxed_in": "r²SCAN", "starting_structure": "a calculated one from the Alexandria database"}, "ground_state": {"method": "r²SCAN", "program": "our DFT code", "energy_above_hull_meV_per_atom": 4, "magnetic_order": "none"}, "run_times": {"this_property": ["Our DFT code, r²SCAN single point with Bader charges (12 atoms, 392 k-points): 31 s on 4 vCPUs (AMD EPYC)."]}}